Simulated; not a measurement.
{"formula": "Rb4Fe2O5", "space_group": "C2/c", "property": "relaxed structure and formation energy", "method": {"name": "r²SCAN+U (U = 2.5 eV on Fe)", "program": "dft", "known_error": "On oxides and halides with a U in our tests, it missed measured formation enthalpies by 0.03 eV per atom and volumes by 1% on average. Its competing phases and elements may have used any of our builds. Put on one zero, their energies agreed within 0.13 meV per atom in nine of ten, but about one magnetic run in fifty ended in another state."}, "notes": ["A learned potential took the relaxation's first steps, and DFT finished it. No distortion of lower symmetry was looked for, except any that an order of spins or orbitals brings, so the crystal may be unstable against one.", "The hull is built from a list of measured and predicted phases of these elements, in the same method. Most of those were relaxed by a learned potential and then loosely by DFT, which in a few left the potential's cell as it was.", "The energies of the metals with a U, and of O₂, F₂ and Cl₂, each have a shift that is fitted to measured formation enthalpies.", "A label such as Rb1 counts that element's sites, in the structure's order.", "The formation energy is relative to bcc Rb, Fe's fitted energy and O₂'s fitted energy.", "In our tests on oxides, the gap in r²SCAN with a U missed measured ones by 0.5 eV on average, and was about as often too wide as too narrow.", "r²SCAN+U can choose the wrong magnetic order, or give one to a crystal that really has none."], "caution": "Some of these results are doubtful; see the notes after them.", "structure": {"cell": {"a": 7.122, "b": 17.53, "c": 7.255, "beta": 104.42}, "sites": [["Rb", "4e", 0, 0.0216, 0.25], ["Rb", "4e", 0, 0.4632, 0.25], ["Rb", "8f", 0.1466, 0.3211, 0.6133], ["Fe", "8f", 0.1494, 0.1549, 0.9032], ["O", "4c", 0.25, 0.25, 0], ["O", "8f", 0.1284, 0.1481, 0.6324], ["O", "8f", 0.2172, 0.4228, 0.9578]], "relaxed_in": "r²SCAN+U (U = 2.5 eV on Fe)", "before_relaxation": {"source": "a calculated one from the Materials Project", "space_group": "C2/c", "cell": {"a": 7.117, "b": 17.578, "c": 7.259, "beta": 103.89}, "sites": [["Rb", "4e", 0, 0.0206, 0.25], ["Rb", "4e", 0, 0.4624, 0.25], ["Rb", "8f", 0.1472, 0.32, 0.6139], ["Fe", "8f", 0.1511, 0.1538, 0.9054], ["O", "4c", 0.25, 0.25, 0], ["O", "8f", 0.1278, 0.1461, 0.6336], ["O", "8f", 0.2162, 0.4232, 0.9562]]}}, "values": {"formation_energy_eV_per_atom": -1.659, "energy_above_hull_meV_per_atom": 0, "band_gap_eV": 2.9, "gap_is_direct": false, "least_direct_gap_eV": 2.95, "density_g_per_cm3": 4.04, "volume_Å3_per_atom": 19.94, "magnetic_order": "antiferromagnetic", "kind_of_order_is_decided_in_this_method": true, "net_moment_μB_per_formula_unit": 0.0, "dimensions_of_bonding": 3, "is_polar": false, "nearest_neighbours_Å": {"Fe–O": 1.82, "Rb–O": 2.73}, "neighbours": {"Rb1": "8 O at 2.96 to 3.49 Å and 2 Fe at 3.37 Å", "Rb2 and Rb3": "6 O at 2.73 to 3.23 Å", "Fe": "4 O at 1.82 to 1.94 Å [FeO₄ tetrahedron, angles 92 to 115°]", "O1": "2 Fe at 1.88 Å (180° apart) and 4 Rb (2 at 2.99 and 2 at 3.01 Å)", "O2": "2 Fe at 1.93 and 1.94 Å (87° apart) and 5 Rb at 2.73 to 3.49 Å", "O3": "1 Fe at 1.82 Å and 6 Rb at 2.74 to 3.08 Å"}, "shortest_distances_of_other_pairs_Å": {"Fe–Fe": 2.67, "Rb–Rb": 3.22}, "lowest_mixture_of_other_formulas": [{"formula": "Rb3FeO3", "space_group": "C2/m", "share_of_atoms": 0.636, "formation_energy_eV_per_atom": -1.588, "structure_is_from": "the Materials Project"}, {"formula": "RbFeO2", "space_group": "Pbca", "share_of_atoms": 0.364, "formation_energy_eV_per_atom": -1.784, "structure_is_from": "the Materials Project"}], "energy_above_that_mixture_meV_per_atom": 0}, "notes_on_the_results": {"notes": ["Through its 4 O, Fe shares an edge with 1 Fe, and a corner with 1 Fe (Fe–O–Fe 180°). That count leaves out Rb.", "Learned potentials relaxed some other structures of this formula and put them higher, and DFT didn't calculate them, so one may still be lower. The nearest is in space group P2_1/c, and is estimated to lie about 15 meV per atom higher.", "The relaxed crystal is itself among the listed phases, one from the Materials Project, and the Materials Project or the COD lists a sample in its space group.", "Occupations of the d shells' natural orbitals, out of 1 for each spin, with U = 2.5 eV on Fe: Fe, majority 1.00 × 2, 0.99 × 2, 0.98 and minority 0.26, 0.24, 0.23, 0.14, 0.13.", "The band gap is indirect, from the zone-boundary point k = (0.5, 0.5, −0.5) to Γ. The least direct gap lies at Γ. Here k is in the reciprocal axes of the conventional cell."]}, "run_times": {"relaxation_and_ground_state": ["The learned potential PET-OMat, first guess at the structure, which DFT may not use (22 atoms): 12 s on 4 vCPUs (AMD EPYC).", "r²SCAN+U single point, 7 runs (22 atoms, 24 k-points): from 16 s (light settings) to 39 s (spin-polarised, light settings) on 4 vCPUs (AMD EPYC), summing to 3.4 min.", "r²SCAN+U single point, 12 runs (spin-polarised): from 10 s (22 atoms, 24 k-points, light settings) to 46 s (22 atoms, 108 k-points) on 16 vCPUs (AMD EPYC), summing to 3.3 min.", "r²SCAN+U relaxation, 2 runs (22 atoms, 24 k-points, spin-polarised, 5 steps): 20 to 23 s each on 16 vCPUs (AMD EPYC).", "r²SCAN+U single point with band energies, 2 runs (22 atoms, 108 k-points, spin-polarised): 61 s (bands at 27 k-points) and 82 s (bands at 81 k-points) on 16 vCPUs (AMD EPYC).", "Together these used 2.0 vCPU-hours."]}}